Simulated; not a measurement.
{"formula": "Cu2P7", "space_group": "C2/m", "property": "band gap under pressure", "method": {"name": "r²SCAN, from cells of slightly less and more volume with the shape and atoms relaxed, at 0 K", "program": "dft", "known_error": "In our tests of r²SCAN on nine mostly stiff crystals without moments, the gap's dE/d ln V was on average 1.0 eV from the measured one and its dE/dP 7 meV per GPa, though a soft crystal's error per GPa can be many times that."}, "caution": "Some of these results are doubtful; see the notes after them.", "structure": {"cell": {"a": 12.646, "b": 7.243, "c": 14.646, "beta": 107.51}, "sites": [["Cu", "4i", 0.0337, 0, 0.3557], ["Cu", "4i", 0.1562, 0, 0.9669], ["Cu", "4i", 0.2813, 0, 0.5732], ["Cu", "4i", 0.3809, 0, 0.2061], ["P", "4i", 0.1042, 0, 0.796], ["P", "4i", 0.2233, 0, 0.4074], ["P", "4i", 0.3462, 0, 0.0442], ["P", "4i", 0.472, 0, 0.6445], ["P", "8j", 0.0192, 0.2538, 0.5781], ["P", "8j", 0.0924, 0.2646, 0.0181], ["P", "8j", 0.1195, 0.3425, 0.1692], ["P", "8j", 0.2017, 0.2422, 0.6225], ["P", "8j", 0.2053, 0.2346, 0.7758]], "relaxed_in": "r²SCAN", "starting_structure": "a calculated one from the Materials Project"}, "values": {"gap_slope_with_pressure_meV_per_GPa": null, "gap_slope_with_log_volume_eV": null, "least_direct_gap_slope_with_log_volume_eV": null, "hydrostatic_bulk_modulus_GPa": 77.4}, "ground_state": {"method": "r²SCAN", "program": "dft", "energy_above_hull_meV_per_atom": 0, "band_gap_eV": 0.8, "magnetic_order": "none"}, "notes_on_the_results": {"notes": ["With 2% less and more volume (steps of 0.02 in ln V), and the shape and atoms relaxed, the pressure changes by +1.62 and −1.48 GPa, which is a bulk modulus of 77.4 GPa. Each 1% of volume changes a by 0.36%, b by 0.31% and c by 0.38%, and the angles too.", "The r²SCAN gap changes by −28 meV when squeezed and by +12 meV when stretched. Those make no single slope. The squeezed side alone gives a dE/d ln V of 1.38 eV and the stretched side 0.62, and neither counts as a result.", "The least direct gap changes by −28 meV when squeezed and by +12 meV when stretched. Those make no single slope. The squeezed side alone gives a dE/d ln V of 1.38 eV and the stretched side 0.62, and neither counts as a result.", "The remaining notes are on the crystal's structure and ground state.", "At its size, the gap in r²SCAN is typically 20 to 40% too narrow, by our tests, and can be under half the real one."]}, "run_times": {"this_property": ["r²SCAN relaxation in a fixed cell, 7 runs (36 atoms, 64 k-points): from 29 s (2 steps) to 61 s (5 steps) on 16 vCPUs (AMD EPYC), summing to 5.2 min.", "r²SCAN single point with band energies, 3 runs (36 atoms, 50 k-points, bands at 26 k-points): 19 to 24 s each on 16 vCPUs (AMD EPYC), summing to 63 s.", "Together these used 99 vCPU-minutes."]}}